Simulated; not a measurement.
{"formula": "C11H9N3O2S", "space_group": "P2_1", "property": "Bader charges", "method": {"name": "r²SCAN+rVV10, with Bader's analysis of the density", "program": "our DFT code", "known_error": "In our tests on over 100 crystals, our DFT code's and VASP's mean charges of an element differed by 0.01 e in the median, and by about 0.3 e at most, in perchlorates, where our DFT code's match a calculation with all the electrons."}, "notes": ["Sites are numbered by element in the order of the structure's list, and are given only where an element's atoms differ by 0.05 e or more.", "A Bader charge is not an oxidation state: in a salt it's usually smaller, and in an alloy it also counts how the atoms share the space.", "Our own script averages the atoms' charges, and gives any maximum of the density on a bond between two like atoms of a non-metal or metalloid to those atoms."], "caution": "The crystal's structure or ground state is in some doubt; see the notes after the results.", "values": {"mean_charges_e": {"C": 0.07, "H": 0.14, "O": -0.51, "N": -0.43, "S": 0.27}, "charges_of_unlike_sites_e": {"C1": 0.66, "C2": -0.21, "C3": -0.29, "C4": 0.0, "C5": 0.22, "C6": -0.02, "C7": -0.01, "C8": -0.01, "C9": 0.46, "C10": -0.03, "C11": 0.03, "H1": 0.11, "H2": 0.09, "H3": 0.12, "H4": 0.47, "H5": 0.07, "H6": 0.1, "H7": 0.07, "H8": 0.07, "H9": 0.14, "N1": 0.34, "N2": -0.78, "N3": -0.85}, "mean_basin_volumes_Å3": {"C": 10.8, "H": 6.0, "O": 15.3, "N": 11.4, "S": 25.9}}, "structure": {"cell": {"a": 5.911, "b": 5.554, "c": 16.856, "beta": 92.42}, "sites": [["C", "2a", 0.0208, 0, 0.2025], ["C", "2a", 0.0945, 0.832, 0.1447], ["C", "2a", 0.1404, 0.4842, 0.0549], ["C", "2a", 0.2134, 1.0103, 0.4315], ["C", "2a", 0.2671, 0.8532, 0.3709], ["C", "2a", 0.2947, 0.8385, 0.1054], ["C", "2a", 0.3202, 0.6399, 0.0541], ["C", "2a", 0.3598, 0.2018, 0.4467], ["C", "2a", 0.4042, 0.5773, 0.6603], ["C", "2a", 0.4526, 0.7369, 0.5985], ["C", "2a", 0.4548, 0.8789, 0.3249], ["H", "2a", 0.0652, 0.9813, 0.4657], ["H", "2a", 0.1288, 0.1559, 0.2152], ["H", "2a", 0.1146, 0.3191, 0.0219], ["H", "2a", 0.1171, 0.7647, 0.6925], ["H", "2a", 0.327, 0.3262, 0.4945], ["H", "2a", 0.342, 0.8892, 0.5873], ["H", "2a", 0.419, 0.98, 0.1151], ["H", "2a", 0.4662, 0.6115, 0.0186], ["H", "2a", 0.4884, 0.7519, 0.2784], ["O", "2a", 0.0503, 0.1277, 0.6053], ["O", "2a", 0.1615, 0.5105, 0.3008], ["N", "2a", 0.1168, 0.6511, 0.3541], ["N", "2a", 0.1629, 0.461, 0.7607], ["N", "2a", 0.2192, 0.6202, 0.705], ["S", "2a", 0.0614, 0.0783, 0.8819]], "relaxed_in": "r²SCAN+rVV10", "starting_structure": "a measured one from the Crystallography Open Database"}, "ground_state": {"method": "r²SCAN+rVV10", "program": "our DFT code", "energy_above_hull_meV_per_atom": 389, "magnetic_order": "none"}, "notes_on_the_results": {"notes": ["The basins leave out 5% of the cell, where the density is under 0.001 electrons per bohr³.", "The remaining notes are on the crystal's structure and ground state.", "In our tests on crystals of molecules, so narrow a gap in r²SCAN+rVV10 was typically 25 to 40% narrower than HSE06's, which may itself be too narrow."]}, "run_times": {"this_property": ["Our DFT code, r²SCAN+rVV10 single point with Bader charges (52 atoms, 80 k-points): 39 s on 16 vCPUs (Intel Xeon)."]}}